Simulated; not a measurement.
{"series": "Ta(CH3)2Cl* → Ta(CH3)Cl* + CH3*, on the clean faces of conductors", "what_changes": "the face", "about": "These values are gathered from the members' own records, and the series may have further members that aren't given here. A pair of members is compared in the methods that have both. The methods disagree on it if two put it in opposite orders, each by more than any stated margin, and it's otherwise too close to tell if one is within that margin. Signs are counted likewise. A percentage is null where the mean size is within the margin. Agreement between methods doesn't show that they're right.", "quantities": [{"quantity": "the reaction's energy, in eV", "methods_and_checks": ["Plane-wave PAW DFT. rev-vdW-DF2 made the structures and vibrations, from starts that learned potentials proposed, and r²SCAN+rVV10, optB88-vdW and RPBE are single points on those structures. optB88-vdW is close kin to rev-vdW-DF2, so their agreement shows little, and RPBE has no dispersion, so it binds large fragments too weakly. A star marks what is adsorbed. Each fragment is alone in its cell on a clean face, where a film that grows is crowded and rough. Energies are electronic, with no zero-point energy unless they say so. Against 9 binding energies of H, O and small molecules on Ru, Rh and Ir, derived from measurements, the mean absolute error was 0.33 eV (29% of the mean size) in rev-vdW-DF2, 0.49 (43%) in r²SCAN+rVV10, 0.33 (29%) in optB88-vdW and 0.29 (25%) in RPBE. In rev-vdW-DF2, all of them were too strong. RPBE's error is mostly that of NH₃ and two alkanes, which it binds too weakly or not at all. In rev-vdW-DF2, 7 differences between them of over 0.2 eV (0.61 on average) were 25% off, and 100% had the right sign. So rev-vdW-DF2 missed our pass mark (0.2 eV and 25%, with differences under 50% off and 85% right in sign). Trends between faces are barely tested. No measured case had a halogen, a precursor or a large ligand, or was on Mo or a compound. In all 26 whole reactions that were checked against tabulated enthalpies (of metal halides, carbonyls and RuO₄), all four methods put the way from the gaseous precursor to the film too far uphill, by a mean 1.6 to 1.9 eV a molecule (47% to 57% of the mean size). Their spread doesn't show this error, and how it's shared among the steps is unknown."], "members": [{"member": "Al₃Ta(110)", "rev-vdW-DF2": 0.11, "r²SCAN+rVV10": 0.26, "optB88-vdW": 0.03, "RPBE": -0.2}, {"member": "TaSi₂(10-12)", "note": "Ta(CH3)2Cl* moves distant atoms of the slab by up to 0.92 Å, so its energy may include a change of the face itself.", "rev-vdW-DF2": -0.63, "r²SCAN+rVV10": -0.64, "optB88-vdW": -0.56, "RPBE": -0.69}, {"member": "ε-TaN(10-11)", "rev-vdW-DF2": -0.34, "r²SCAN+rVV10": -0.35, "optB88-vdW": -0.4, "RPBE": -0.52}], "agreement": {"margin": 0.05, "all methods but RPBE": {"on_each_member's_sign": {"agree": 2, "disagree": 0, "too_close_to_tell": 1}, "on_each_pair's_order": {"agree": 3, "disagree": 0}}, "all methods": {"on_each_member's_sign": {"agree": 2, "disagree": 1}, "on_each_pair's_order": {"agree": 3, "disagree": 0}}, "r²SCAN+rVV10 against rev-vdW-DF2": {"on_each_member's_sign": {"agree": 3, "disagree": 0}, "on_each_pair's_order": {"agree": 3, "disagree": 0}, "mean_difference": 0.0433, "mean_absolute_difference_as_percent_of_the_mean_size": 15.7, "mean_absolute_difference_in_changes_between_members_as_percent_of_their_mean_size": 21.6}, "optB88-vdW against rev-vdW-DF2": {"on_each_member's_sign": {"agree": 2, "disagree": 0, "too_close_to_tell": 1}, "on_each_pair's_order": {"agree": 3, "disagree": 0}, "mean_difference": -0.0233, "mean_absolute_difference_as_percent_of_the_mean_size": 19.4, "mean_absolute_difference_in_changes_between_members_as_percent_of_their_mean_size": 20.3}, "RPBE against rev-vdW-DF2": {"on_each_member's_sign": {"agree": 2, "disagree": 1}, "on_each_pair's_order": {"agree": 3, "disagree": 0}, "mean_difference": -0.183, "mean_absolute_difference_as_percent_of_the_mean_size": 50.9, "mean_absolute_difference_in_changes_between_members_as_percent_of_their_mean_size": 33.8}}}, {"quantity": "the barrier, as the rise from the reactants to the highest of them, the top and the products, in eV", "methods_and_checks": ["Plane-wave PAW DFT. rev-vdW-DF2 made the structures and vibrations, from starts that learned potentials proposed, and r²SCAN+rVV10, optB88-vdW and RPBE are single points on those structures. optB88-vdW is close kin to rev-vdW-DF2, so their agreement shows little, and RPBE has no dispersion, so it binds large fragments too weakly. A star marks what is adsorbed. Each fragment is alone in its cell on a clean face, where a film that grows is crowded and rough. Energies are electronic, with no zero-point energy unless they say so. Against 15 barriers of small molecules on Ru, Rh, Ir and NiAl, derived from measurements (three are those of functionals that match molecular beams, one of them RPBE), the mean absolute error was 0.41 eV (46% of the mean size) in rev-vdW-DF2, 0.50 (55%) in r²SCAN+rVV10, 0.35 (39%) in optB88-vdW and 0.16 (18%) in RPBE. On average rev-vdW-DF2 put the 7 from the gas 0.56 eV (77%) too low, the 5 splittings on the surface 0.29 eV (31%) too low and the 3 recombinations 0.28 eV (22%) too high. In rev-vdW-DF2, 29 differences between them of over 0.2 eV (0.87 on average) were 58% off, and 86% had the right sign. So rev-vdW-DF2 missed our pass mark (0.2 eV and 25%, with differences under 50% off and 85% right in sign). RPBE met it. Trends between faces are barely tested. No measured case had a halogen, a precursor or a large ligand, or was on Mo or a silicide. In all 26 whole reactions that were checked against tabulated enthalpies (of metal halides, carbonyls and RuO₄), all four methods put the way from the gaseous precursor to the film too far uphill, by a mean 1.6 to 1.9 eV a molecule (47% to 57% of the mean size). Their spread doesn't show this error, and how it's shared among the steps is unknown."], "members": [{"member": "Al₃Ta(110)", "note": "The saddle's mode hardly changes the reacting Ta–C distance, so it's mainly another motion, such as a turn, a slide or an approach to the slab.", "rev-vdW-DF2": 0.57, "r²SCAN+rVV10": 0.63, "optB88-vdW": 0.52, "RPBE": 0.39}, {"member": "TaSi₂(10-12)", "note": "Ta(CH3)2Cl* moves distant atoms of the slab by up to 0.92 Å, so its energy may include a change of the face itself.", "rev-vdW-DF2": 0.54, "r²SCAN+rVV10": 0.79, "optB88-vdW": 0.57, "RPBE": 0.45}, {"member": "ε-TaN(10-11)", "rev-vdW-DF2": 0.25, "r²SCAN+rVV10": 0.22, "optB88-vdW": 0.22, "RPBE": 0.24}], "agreement": {"margin": 0.05, "all methods but RPBE": {"on_each_member's_sign": {"agree": 3, "disagree": 0}, "on_each_pair's_order": {"agree": 2, "disagree": 0, "too_close_to_tell": 1}}, "all methods": {"on_each_member's_sign": {"agree": 3, "disagree": 0}, "on_each_pair's_order": {"agree": 2, "disagree": 0, "too_close_to_tell": 1}}, "r²SCAN+rVV10 against rev-vdW-DF2": {"on_each_member's_sign": {"agree": 3, "disagree": 0}, "on_each_pair's_order": {"agree": 2, "disagree": 0, "too_close_to_tell": 1}, "mean_difference": 0.0933, "mean_absolute_difference_as_percent_of_the_mean_size": 25.0, "mean_absolute_difference_in_changes_between_members_as_percent_of_their_mean_size": 87.5}, "optB88-vdW against rev-vdW-DF2": {"on_each_member's_sign": {"agree": 3, "disagree": 0}, "on_each_pair's_order": {"agree": 2, "disagree": 0, "too_close_to_tell": 1}, "mean_difference": -0.0167, "mean_absolute_difference_as_percent_of_the_mean_size": 8.1, "mean_absolute_difference_in_changes_between_members_as_percent_of_their_mean_size": 25.0}, "RPBE against rev-vdW-DF2": {"on_each_member's_sign": {"agree": 3, "disagree": 0}, "on_each_pair's_order": {"agree": 2, "disagree": 0, "too_close_to_tell": 1}, "mean_difference": -0.0933, "mean_absolute_difference_as_percent_of_the_mean_size": 20.6, "mean_absolute_difference_in_changes_between_members_as_percent_of_their_mean_size": 53.1}}}]}